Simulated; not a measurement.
{"formula": "SrCa2IrO5", "space_group": "Immm", "property": "band gap", "method": {"name": "HSE06, without phonons or spin–orbit coupling", "program": "dft", "known_error": "We have no test on such magnets, and in our tests on 44 magnetic insulators of 3d metals HSE06 missed the measured gap by 0.7 eV on average."}, "notes": ["Whether the gap is direct is judged in the zone of the magnetic cell, which is 4 times as large as the crystal's primitive cell and folds its bands.", "In our tests on eight semiconductors of Ru or Ir, HSE06's gaps were 0.3 eV wider than measured on average, and r²SCAN's were the nearer in six.", "HSE06 with spin–orbit coupling isn't set up here for magnets.", "Spin–orbit coupling, which is left out, may change this gap.", "An atomic sphere holds only a third to three quarters of a 4d or 5d ion's spin.", "The remaining notes are on the crystal's structure and ground state.", "r²SCAN can choose the wrong magnetic order, or give one to a crystal that really has none."], "caution": "Some of these results are doubtful; see the notes after them.", "structure": {"cell": {"a": 3.746, "b": 5.716, "c": 11.318}, "sites": [["Sr", "2a", 0, 0, 0], ["Ca", "4j", 0.5, 0, 0.2855], ["Ir", "2c", 0.5, 0.5, 0], ["O", "2d", 0.5, 0, 0.5], ["O", "8l", 0, 0.2425, 0.3669]], "relaxed_in": "r²SCAN", "starting_structure": "a calculated one from the Alexandria database"}, "values": {"band_gap_eV": 0.95, "gap_type": "direct", "least_direct_gap_eV": 0.95, "band_gap_with_spin_orbit_eV": null, "sizes_of_the_largest_moments_within_atomic_spheres_μB": {"Ir": 0.4, "O": 0.31}}, "ground_state": {"method": "r²SCAN", "program": "dft", "energy_above_hull_meV_per_atom": 52, "band_gap_eV": 0.21, "magnetic_order": "antiferromagnetic"}, "notes_on_the_results": {"notes": ["HSE06 can hold up moments and open a false gap in a compound of a 4d or 5d metal that is really a metal, as many ruthenates and molybdates are."]}, "run_times": {"this_property": ["HSE06 single point with band energies, 3 runs (36 atoms, 24 k-points, spin-polarised): from 65 s (bands at 8 k-points) to 77 s (bands at 9 k-points) on 32 vCPUs (AMD EPYC), summing to 3.6 min.", "PBEsol+U single point (36 atoms, 9 k-points, spin-polarised): 14 s on 4 vCPUs (AMD EPYC).", "HSE06 single point (36 atoms, 24 k-points, spin-polarised): 43 s on 32 vCPUs (AMD EPYC).", "Together these used 2.3 vCPU-hours."]}}